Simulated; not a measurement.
{"material": "amorphous SiO₂/largely crystalline HfO₂ with an oxide layer of Ca", "family": "dipole layers between amorphous silica and largely crystalline hafnia", "design": {"dopant": "Ca", "codopant": null, "share": 50}, "added_cations_1e14_per_cm2": {"Ca": 7.26}, "method": "Learned potentials made this structure. NEP89 quenched the two films, and PET-MAD relaxed them, and then, with every mass set to 25 u, melted the middle of the stack at 5000 K, held it at 3200 K for 4.5 ps, cooled it to 1400 K in 9 ps and then to 100 K, and relaxed it. r²SCAN at 500 eV (PAW, Γ point, dipole correction) then relaxed it for up to 12 steps, towards 0.12 eV/Å. Atoms tagged 0 stayed where the potentials put them, and those tagged 2 moved as one body. The undoped stacks' and crystalline oxides' values were calculated beforehand in the DFT code, with the same PAW files. A threshold shift is the vacuum step of a blank, which is the same stack with a layer of HfO₂, less this stack's.", "check_against_measurements": "This method missed its check: for six elements, differences between mean shifts were 0.32 V off, where 0.25 was allowed and predicting no change gives 0.44. That supports a large change's direction, and not its size. The other quantities are unchecked. No measured shift was compared for Ca.", "limits": "There is no silicon channel, gate metal or fixed charge, and the layer was put at the interface by hand. The potentials have no explicit long-range electrostatics. PET-MAD's energies favour large dipoles more than r²SCAN's do, so it probably exaggerates differences between layers. The slab's free faces can set its gap. The melt's height is fixed by an assumed volume for each oxide, which the added thickness mostly repeats.", "note": "This is one small glass. Its step scatters from glass to glass by 0.6 to 1.2 V, depending on the layer, so only the mean of many is a prediction. A state's shares are as the DFT code divides it among the atoms, and another division would give other shares.", "zero_of_the_shifts": "The blank only adds HfO₂ to HfO₂, which should shift nothing, yet its vacuum step lies 0.26 ± 0.05 V from that of the stack with no layer, for an unknown cause. So the zero of these shifts is unsure by about that much, and those from the blank were mostly more negative than the measured ones.", "threshold_shift_of_all_cells_V": {"mean": -0.842, "standard_error": 0.079, "cells": 128, "mean_from_the_stack_with_no_layer": -0.578}, "r2SCAN": {"vacuum_step_hafnia_less_silica_eV": 0.632, "slab_gap_eV": 3.603, "highest_filled_state_shares": {"O": 0.95, "Si": 0.0, "Hf": 0.05, "Ca": 0.0}, "lowest_empty_state_shares": {"O": 0.7, "Si": 0.19, "Hf": 0.01, "Ca": 0.1}, "threshold_shift_V": -2.408, "largest_force_left_eV_per_angstrom": 0.094, "dopants": {"Ca": {"effective_coordination_number": 4.75, "oxygen_bond_angstrom": 2.337, "share_of_its_oxygens_on_Si": 0.72, "share_of_its_oxygens_on_Hf": 0.56}}, "Si_O_Si_bridges": 36, "oxygens_on_one_Si": 24, "O_O_bonds": 0}, "structure_from_the_learned_potentials": {"cell_angstrom": [10.5, 10.5, 29.0], "elements": "O O Si O Si Si Si O O O O Si O O O O O O O Si O Si O Si O Si Si O O Si O Si O O O O O Si O O Si O Si Si O O Si O O O O Si Si O O O Si O Si O O O O O O O O Si O Si Si O O O O O Hf O O Hf Hf Hf O O Hf O O O O O Hf O O Hf Hf Hf Hf O O O O O Hf O Hf O O O Hf O O O O O O O Hf Hf Hf Hf Hf O Hf Hf O O O O O O Hf O O Hf O O O Hf O O Hf O O O Ca Ca O O O Ca Ca Ca Ca O O Ca O O O Ca", "tags": "1010111001001001011010101001001001000011101110100000010011100111011000101121211111112112222112121211112112212112222211111121211111112111122111111111111111111111", "positions_angstrom": [[3.894, 1.561, 10.18], [4.858, 1.587, 7.708], [4.923, 6.776, 9.632], [4.294, 5.002, 6.786], [0.584, 6.057, 16.371], [3.767, 2.117, 11.844], [2.278, 8.766, 13.064], [9.667, 4.363, 6.191], [8.791, 8.791, 8.334], [10.072, 6.971, 17.246], [9.619, 6.216, 7.854], [8.195, 3.984, 6.812], [3.972, 6.019, 10.631], [8.882, 0.385, 5.24], [7.023, 5.058, 6.456], [9.902, 5.815, 12.713], [2.601, 3.229, 5.975], [5.488, 7.081, 12.796], [10.055, 2.726, 10.249], [2.325, 1.642, 6.076], [0.857, 7.93, 12.543], [7.65, 1.052, 6.085], [3.038, 7.583, 13.833], [9.894, 7.629, 8.591], [7.925, 7.192, 11.76], [5.708, 5.776, 7.043], [1.197, 8.036, 6.315], [7.356, 4.869, 12.94], [0.794, 8.129, 7.912], [0.125, 5.529, 6.76], [5.797, 7.964, 10.311], [8.999, 10.402, 8.34], [2.305, 1.253, 7.679], [0.602, 6.786, 14.885], [0.942, 1.291, 5.333], [7.701, 0.554, 7.637], [5.988, 5.991, 8.631], [3.509, 1.893, 8.586], [6.946, 9.466, 12.053], [8.968, 0.373, 9.875], [0.788, 6.469, 13.306], [0.524, 9.231, 5.462], [6.434, 7.953, 11.834], [5.122, 0.572, 14.236], [2.056, 6.204, 17.06], [8.339, 3.732, 8.408], [6.58, 7.009, 17.575], [3.242, 3.494, 8.595], [4.696, 9.592, 7.152], [5.389, 7.23, 6.382], [7.774, 2.646, 6.033], [4.857, 0.524, 6.45], [4.173, 8.086, 7.059], [7.407, 2.542, 10.741], [3.883, 7.493, 8.553], [3.593, 0.827, 5.467], [8.512, 3.402, 10.016], [4.161, 5.227, 14.614], [8.382, 5.66, 12.095], [1.544, 5.079, 7.42], [6.196, 0.616, 5.552], [1.073, 0.403, 9.927], [6.48, 1.328, 14.795], [10.42, 7.372, 10.074], [0.556, 6.672, 5.694], [8.788, 4.896, 10.66], [1.857, 5.453, 12.622], [10.387, 0.167, 5.82], [2.803, 8.039, 6.199], [2.924, 4.26, 7.19], [10.333, 1.095, 10.582], [10.269, 0.291, 7.43], [5.083, 2.798, 20.528], [8.572, 0.984, 20.932], [6.16, 4.537, 21.937], [3.712, 0.642, 18.928], [1.885, 6.283, 22.914], [5.145, 6.3, 20.532], [9.865, 2.48, 14.131], [1.985, 6.288, 19.125], [9.883, 2.773, 16.164], [0.94, 1.287, 13.708], [5.861, 0.236, 17.095], [8.625, 8.008, 20.876], [9.57, 1.034, 22.691], [9.921, 2.628, 18.238], [0.638, 0.964, 19.643], [6.158, 1.036, 21.944], [8.356, 2.784, 23.038], [3.215, 8.035, 22.875], [7.048, 6.289, 21.318], [3.254, 8.23, 19.287], [4.234, 3.632, 12.019], [1.885, 9.78, 22.917], [4.138, 7.955, 21.123], [7.049, 2.785, 21.319], [3.054, 1.279, 16.874], [8.354, 6.278, 23.034], [6.064, 5.797, 16.708], [0.189, 4.539, 16.126], [9.917, 9.684, 18.241], [0.63, 7.88, 19.528], [9.572, 4.535, 22.679], [5.646, 9.536, 14.576], [6.65, 2.212, 17.107], [3.211, 1.032, 22.865], [0.134, 2.776, 21.975], [7.245, 9.73, 19.284], [7.049, 9.786, 21.322], [8.436, 4.508, 20.996], [2.161, 2.851, 17.667], [8.354, 9.78, 23.044], [0.133, 6.282, 21.978], [0.132, 9.78, 21.987], [6.158, 8.036, 21.945], [0.845, 4.53, 23.751], [4.177, 4.55, 21.007], [4.11, 1.102, 21.037], [5.193, 9.67, 18.567], [1.184, 2.989, 19.327], [3.955, 5.538, 12.748], [3.738, 0.926, 14.975], [9.57, 8.035, 22.687], [9.158, 7.92, 18.801], [3.213, 4.536, 22.863], [2.691, 6.332, 21.105], [8.986, 9.57, 14.663], [2.586, 9.902, 21.07], [7.944, 3.311, 16.034], [7.278, 2.214, 19.045], [7.402, 9.903, 15.734], [5.065, 9.772, 20.625], [0.845, 1.035, 23.76], [9.044, 0.95, 18.912], [5.222, 7.946, 17.636], [1.494, 9.851, 14.022], [0.672, 4.884, 19.468], [1.884, 2.781, 22.912], [0.844, 8.029, 23.759], [4.731, 2.609, 16.952], [1.592, 9.68, 19.215], [1.048, 1.412, 15.759], [2.27, 1.974, 12.419], [2.578, 2.742, 20.966], [1.894, 8.872, 10.026], [9.211, 9.106, 12.494], [7.381, 6.733, 19.002], [8.392, 0.86, 16.859], [3.415, 4.833, 19.145], [3.983, 4.692, 16.849], [7.669, 2.924, 13.726], [6.318, 0.613, 10.708], [0.378, 9.294, 15.981], [10.148, 0.704, 12.147], [4.891, 1.107, 12.614], [0.635, 5.173, 10.654], [2.996, 9.363, 11.795], [7.62, 8.162, 16.882], [2.144, 9.952, 17.313], [4.904, 7.34, 15.087]]}, "structure_after_r2SCAN": {"cell_angstrom": [10.5, 10.5, 29.0], "elements": "O O Si O Si Si Si O O O O Si O O O O O O O Si O Si O Si O Si Si O O Si O Si O O O O O Si O O Si O Si Si O O Si O O O O Si Si O O O Si O Si O O O O O O O O Si O Si Si O O O O O Hf O O Hf Hf Hf O O Hf O O O O O Hf O O Hf Hf Hf Hf O O O O O Hf O Hf O O O Hf O O O O O O O Hf Hf Hf Hf Hf O Hf Hf O O O O O O Hf O O Hf O O O Hf O O Hf O O O Ca Ca O O O Ca Ca Ca Ca O O Ca O O O Ca", "tags": "1010111001001001011010101001001001000011101110100000010011100111011000101121211111112112222112121211112112212112222211111121211111112111122111111111111111111111", "positions_angstrom": [[3.943, 1.606, 10.154], [4.858, 1.587, 7.708], [4.94, 6.806, 9.619], [4.294, 5.002, 6.786], [0.689, 6.254, 16.218], [3.836, 2.205, 11.788], [2.403, 8.898, 12.97], [9.667, 4.363, 6.191], [8.791, 8.791, 8.334], [10.194, 7.167, 17.103], [9.619, 6.216, 7.854], [8.195, 3.984, 6.812], [3.965, 6.059, 10.596], [8.882, 0.385, 5.24], [7.023, 5.058, 6.456], [9.998, 5.984, 12.616], [2.601, 3.229, 5.975], [5.57, 7.153, 12.728], [10.131, 2.739, 10.159], [2.325, 1.642, 6.076], [1.005, 8.066, 12.372], [7.65, 1.052, 6.085], [3.119, 7.676, 13.72], [9.894, 7.629, 8.591], [7.981, 7.265, 11.619], [5.708, 5.776, 7.043], [1.197, 8.036, 6.315], [7.457, 4.984, 12.866], [0.794, 8.129, 7.912], [0.125, 5.529, 6.76], [5.821, 8.009, 10.243], [8.999, 10.402, 8.34], [2.305, 1.253, 7.679], [0.675, 7.021, 14.746], [0.942, 1.291, 5.333], [7.701, 0.554, 7.637], [5.988, 5.991, 8.631], [3.509, 1.893, 8.586], [7.008, 9.53, 11.958], [9.0, 0.399, 9.862], [0.897, 6.633, 13.192], [0.524, 9.231, 5.462], [6.496, 8.02, 11.748], [5.19, 0.681, 14.136], [2.17, 6.405, 16.881], [8.339, 3.732, 8.408], [6.72, 7.177, 17.404], [3.242, 3.494, 8.595], [4.696, 9.592, 7.152], [5.389, 7.23, 6.382], [7.774, 2.646, 6.033], [4.857, 0.524, 6.45], [4.173, 8.086, 7.059], [7.513, 2.588, 10.791], [3.883, 7.493, 8.553], [3.593, 0.827, 5.467], [8.592, 3.433, 10.006], [4.24, 5.333, 14.558], [8.483, 5.764, 12.015], [1.544, 5.079, 7.42], [6.196, 0.616, 5.552], [1.112, 0.383, 9.875], [6.558, 1.443, 14.644], [10.437, 7.363, 10.06], [0.556, 6.672, 5.694], [8.908, 4.924, 10.624], [1.934, 5.548, 12.572], [10.387, 0.167, 5.82], [2.803, 8.039, 6.199], [2.924, 4.26, 7.19], [10.392, 1.115, 10.527], [10.269, 0.291, 7.43], [5.186, 3.037, 20.339], [8.672, 1.209, 20.738], [6.261, 4.777, 21.749], [3.782, 0.847, 18.742], [1.986, 6.523, 22.726], [5.254, 6.542, 20.348], [9.976, 2.655, 13.949], [2.091, 6.519, 18.954], [9.953, 2.989, 15.988], [1.013, 1.41, 13.617], [5.951, 0.411, 16.943], [8.729, 8.247, 20.694], [9.672, 1.274, 22.503], [10.016, 2.851, 18.048], [0.728, 1.187, 19.466], [6.26, 1.276, 21.756], [8.458, 3.024, 22.85], [3.316, 8.275, 22.687], [7.149, 6.529, 21.13], [3.407, 8.479, 19.085], [4.328, 3.71, 11.967], [1.987, 10.02, 22.729], [4.251, 8.196, 20.956], [7.15, 3.025, 21.131], [3.123, 1.48, 16.739], [8.456, 6.518, 22.846], [6.196, 5.942, 16.572], [0.285, 4.746, 15.928], [10.014, 9.892, 18.071], [0.752, 8.111, 19.366], [9.673, 4.775, 22.491], [5.708, 9.652, 14.473], [6.738, 2.394, 16.934], [3.312, 1.272, 22.677], [0.235, 3.016, 21.787], [7.34, 9.92, 19.097], [7.15, 10.026, 21.134], [8.54, 4.743, 20.807], [2.27, 3.076, 17.524], [8.455, 10.02, 22.856], [0.234, 6.522, 21.79], [0.234, 10.02, 21.799], [6.259, 8.276, 21.758], [0.947, 4.77, 23.563], [4.286, 4.79, 20.834], [4.216, 1.34, 20.861], [5.252, 9.839, 18.397], [1.263, 3.218, 19.164], [4.044, 5.628, 12.713], [3.799, 1.071, 14.835], [9.672, 8.275, 22.499], [9.264, 8.141, 18.652], [3.314, 4.776, 22.675], [2.801, 6.582, 20.919], [9.072, 9.77, 14.516], [2.701, 10.128, 20.89], [8.024, 3.469, 15.818], [7.381, 2.434, 18.852], [7.494, 10.066, 15.606], [5.171, 10.015, 20.444], [0.946, 1.275, 23.572], [9.147, 1.167, 18.728], [5.371, 8.13, 17.424], [1.599, 9.966, 13.916], [0.776, 5.119, 19.289], [1.986, 3.021, 22.724], [0.945, 8.269, 23.571], [4.821, 2.767, 16.771], [1.703, 9.911, 19.054], [1.117, 1.597, 15.635], [2.316, 2.098, 12.297], [2.679, 2.978, 20.776], [1.918, 8.839, 10.054], [9.277, 9.18, 12.4], [7.503, 6.929, 18.839], [8.475, 1.049, 16.686], [3.529, 5.083, 18.976], [4.08, 4.838, 16.762], [7.762, 2.985, 13.526], [6.358, 0.68, 10.66], [0.454, 9.434, 15.872], [10.212, 0.766, 12.09], [4.959, 1.186, 12.517], [0.745, 5.16, 10.65], [3.139, 9.478, 11.702], [7.767, 8.317, 16.708], [2.227, 10.136, 17.138], [4.969, 7.477, 15.028]]}, "run_times": ["melt and quench of 2 cells with the learned potential PET-MAD, 64 runs (160 atoms): 2,224 to 5,007 s each on 4 vCPUs (AMD EPYC, Intel Xeon).", "r²SCAN relaxation, 128 runs (160 atoms): 94 to 841 s each on 16 vCPUs (AMD EPYC, Intel Xeon).", "HSE06 single point, 4 runs (160 atoms): 440 to 697 s each on 16 vCPUs (AMD EPYC, Intel Xeon)."]}